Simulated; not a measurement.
{"material": "amorphous Si₀.₆B₀.₄O₁.₈ on GaN", "family": "amorphous insulators on GaN and silicon carbide", "design": {"channel": "GaN", "host": "Si", "guest": "B", "share": 0.4, "nitrogen": 0}, "what": "one periodic stack of amorphous Si₀.₆B₀.₄O₁.₈ and GaN(0001), with two interfaces", "formula": "Ga120B18H18N120O90Si27", "method": "Quenched from the melt with the learned potential PET-MAD, and partly relaxed in r²SCAN with the channel's inner planes held. The barriers use this stack's line-up, HSE06 edges for the channel, and dielectric-dependent PBE0 edges for the vibrating glass. The channel is two mirrored halves, whose backs are capped with hydrogen and face each other across a gap.", "check_against_measurements": {"summary": "Barriers for holes were compared with 18 photoemission values from three groups, mostly of simple oxides on GaN. A change of insulator within one group's values was 0.63 eV off, against 1.03 eV for predicting no change, but among the metal oxides alone it was hardly better than predicting no change. Barriers for electrons failed the same check (1.6 eV off, no better than no change), and oxynitrides, the interface's own dipole and the other properties are unchecked.", "properties": {"barrier for holes": {"bar": "missed, with an error in a change of 0.63 eV, where 0.5 was allowed and predicting no change gives 1.03", "least_change_taken_as_resolved": "0.65 eV"}}, "failed": {"barrier for electrons": "an error in a change of 1.63 eV, against a bar of 0.50 and 1.60 for predicting no change"}}, "known_limit": "Against 12 measured cases on GaN and SiC, ten of this method's conduction edges were within about 0.8 eV, as often high as low. MgO's was about 3 eV too low, and that of an oxide of Al and Ti 1.5 eV too high. So a change in the barrier for electrons between insulators was no better than predicting none.", "caveats": ["By our own rule, a cell is partly crystallised if its cations' strongest Bragg peak is over half a perfect crystal's. Glassy ones have 0.15 to 0.4 of it, and some lie between.", "The hybrid's gaps of these glasses can miss those of real films by about 2 eV either way. Silica's is 9.9 eV against a measured 8.9 (Afanas'ev and Stesmans, 2000), and MgO's barriers on GaN are 2.3 eV for holes and 0.1 for electrons, against a measured 1.2 and 2.8 (Supardan and colleagues, 2019)."], "against_photoemission": "This very pair wasn't compared. In the check's SiO₂ on GaN, the barrier for holes is within 0.1 eV of the median of 2 series of measurements (whose values span 1.2 eV). This design may miss by another amount.", "quench_ps": 13.8, "partly_crystallised": false, "strongest_bragg_peak_of_the_cations": 0.149, "barriers_ev": {"electrons": 3.978, "holes": 3.262}, "r2scan_gap_at_one_k_point_ev": 2.128, "largest_force_left_ev_angstrom": 0.092, "structure_from_learned_potential": {"lattice_angstrom": [[9.567, 5.524, 0.0], [-9.567, 5.524, 0.0], [0.0, 0.0, 47.499]], "sites_fractional": [["Ga", 0.0025, 0.5011, 0.5908], ["Ga", 0.1699, 0.8348, 0.5908], ["Ga", 0.9982, 0.0118, 0.5927], ["Ga", 0.1722, 0.3414, 0.5917], ["Ga", 0.3402, 0.6701, 0.5904], ["Ga", 0.3428, 0.1646, 0.5909], ["Ga", 0.513, 0.5032, 0.5921], ["Ga", 0.6595, 0.8274, 0.5907], ["Ga", 0.5023, 0.9971, 0.5869], ["Ga", 0.6783, 0.3292, 0.5888], ["Ga", 0.8395, 0.6686, 0.5928], ["Ga", 0.8299, 0.1735, 0.5898], ["N", 0.1667, 0.6665, 0.5771], ["N", 0.3347, 0.9973, 0.5757], ["N", 0.1745, 0.1723, 0.5794], ["N", 0.3436, 0.5021, 0.5779], ["N", 0.4988, 0.8299, 0.5748], ["N", 0.5091, 0.3333, 0.5785], ["N", 0.6769, 0.6688, 0.577], ["N", 0.8267, 0.0011, 0.5782], ["N", 0.6645, 0.1639, 0.5738], ["N", 0.8382, 0.5027, 0.5776], ["N", 0.0026, 0.8423, 0.5796], ["N", 0.0026, 0.3349, 0.577], ["Ga", 0.1669, 0.6668, 0.5362], ["Ga", 0.3331, 0.9994, 0.5354], ["Ga", 0.1677, 0.1675, 0.5371], ["Ga", 0.3352, 0.5005, 0.5367], ["Ga", 0.4998, 0.8321, 0.535], ["Ga", 0.501, 0.3336, 0.5366], ["Ga", 0.6682, 0.6668, 0.5364], ["Ga", 0.8317, 0.9995, 0.5367], ["Ga", 0.6666, 0.1665, 0.5342], ["Ga", 0.8344, 0.5011, 0.5361], ["Ga", 0.9999, 0.8348, 0.5373], ["Ga", 0.0005, 0.3337, 0.536], ["N", 0.0, 0.5, 0.5225], ["N", 0.1667, 0.8333, 0.5225], ["N", 0.0, 0.0, 0.5225], ["N", 0.1667, 0.3333, 0.5225], ["N", 0.3333, 0.6667, 0.5225], ["N", 0.3333, 0.1667, 0.5225], ["N", 0.5, 0.5, 0.5225], ["N", 0.6667, 0.8333, 0.5225], ["N", 0.5, 0.0, 0.5225], ["N", 0.6667, 0.3333, 0.5225], ["N", 0.8333, 0.6667, 0.5225], ["N", 0.8333, 0.1667, 0.5225], ["Ga", 0.0, 0.5, 0.4813], ["Ga", 0.1667, 0.8333, 0.4813], ["Ga", 0.0, 0.0, 0.4813], ["Ga", 0.1667, 0.3333, 0.4813], ["Ga", 0.3333, 0.6667, 0.4813], ["Ga", 0.3333, 0.1667, 0.4813], ["Ga", 0.5, 0.5, 0.4813], ["Ga", 0.6667, 0.8333, 0.4813], ["Ga", 0.5, 0.0, 0.4813], ["Ga", 0.6667, 0.3333, 0.4813], ["Ga", 0.8333, 0.6667, 0.4813], ["Ga", 0.8333, 0.1667, 0.4813], ["N", 0.1667, 0.6667, 0.4679], ["N", 0.3333, 1.0, 0.4679], ["N", 0.1667, 0.1667, 0.4679], ["N", 0.3333, 0.5, 0.4679], ["N", 0.5, 0.8333, 0.4679], ["N", 0.5, 0.3333, 0.4679], ["N", 0.6667, 0.6667, 0.4679], ["N", 0.8333, 1.0, 0.4679], ["N", 0.6667, 0.1667, 0.4679], ["N", 0.8333, 0.5, 0.4679], ["N", 0.0, 0.8333, 0.4679], ["N", 1.0, 0.3333, 0.4679], ["Ga", 0.1667, 0.6667, 0.4267], ["Ga", 0.3333, 1.0, 0.4267], ["Ga", 0.1667, 0.1667, 0.4267], ["Ga", 0.3333, 0.5, 0.4267], ["Ga", 0.5, 0.8333, 0.4267], ["Ga", 0.5, 0.3333, 0.4267], ["Ga", 0.6667, 0.6667, 0.4267], ["Ga", 0.8333, 1.0, 0.4267], ["Ga", 0.6667, 0.1667, 0.4267], ["Ga", 0.8333, 0.5, 0.4267], ["Ga", 0.0, 0.8333, 0.4267], ["Ga", 1.0, 0.3333, 0.4267], ["N", 0.0, 0.5, 0.4132], ["N", 0.1667, 0.8333, 0.4132], ["N", 0.0, 0.0, 0.4132], ["N", 0.1667, 0.3333, 0.4132], ["N", 0.3333, 0.6667, 0.4132], ["N", 0.3333, 0.1667, 0.4132], ["N", 0.5, 0.5, 0.4132], ["N", 0.6667, 0.8333, 0.4132], ["N", 0.5, 0.0, 0.4132], ["N", 0.6667, 0.3333, 0.4132], ["N", 0.8333, 0.6667, 0.4132], ["N", 0.8333, 0.1667, 0.4132], ["Ga", 0.0, 0.5, 0.372], ["Ga", 0.1667, 0.8333, 0.372], ["Ga", 0.0, 0.0, 0.372], ["Ga", 0.1667, 0.3333, 0.372], ["Ga", 0.3333, 0.6667, 0.372], ["Ga", 0.3333, 0.1667, 0.372], ["Ga", 0.5, 0.5, 0.372], ["Ga", 0.6667, 0.8333, 0.372], ["Ga", 0.5, 0.0, 0.372], ["Ga", 0.6667, 0.3333, 0.372], ["Ga", 0.8333, 0.6667, 0.372], ["Ga", 0.8333, 0.1667, 0.372], ["N", 0.1667, 0.6667, 0.3585], ["N", 0.3333, 1.0, 0.3585], ["N", 0.1667, 0.1667, 0.3585], ["N", 0.3333, 0.5, 0.3585], ["N", 0.5, 0.8333, 0.3585], ["N", 0.5, 0.3333, 0.3585], ["N", 0.6667, 0.6667, 0.3585], ["N", 0.8333, 1.0, 0.3585], ["N", 0.6667, 0.1667, 0.3585], ["N", 0.8333, 0.5, 0.3585], ["N", 0.0, 0.8333, 0.3585], ["N", 1.0, 0.3333, 0.3585], ["H", 0.3333, 1.0, 0.337], ["H", 0.1667, 0.1667, 0.337], ["H", 0.3333, 0.5, 0.337], ["H", 0.5, 0.8333, 0.337], ["H", 0.6667, 0.6667, 0.337], ["H", 0.6667, 0.1667, 0.337], ["H", 0.8333, 0.5, 0.337], ["H", 0.0, 0.8333, 0.337], ["H", 1.0, 0.3333, 0.337], ["Ga", 0.9987, 0.4971, 0.9976], ["Ga", 0.1724, 0.8385, 0.0017], ["Ga", 0.9984, 0.9975, 0.0014], ["Ga", 0.1709, 0.329, 0.999], ["Ga", 0.3383, 0.6645, 0.9987], ["Ga", 0.3348, 0.1695, 0.0036], ["Ga", 0.4964, 0.5017, 0.9996], ["Ga", 0.6674, 0.8337, 0.0005], ["Ga", 0.5122, 0.0043, 0.9973], ["Ga", 0.668, 0.3347, 0.9993], ["Ga", 0.8317, 0.6637, 0.0072], ["Ga", 0.8217, 0.1557, 0.0013], ["N", 0.1678, 0.667, 0.0108], ["N", 0.3353, 0.0018, 0.0142], ["N", 0.1644, 0.1622, 0.0146], ["N", 0.3292, 0.4961, 0.0145], ["N", 0.4997, 0.8343, 0.0133], ["N", 0.5029, 0.3382, 0.0132], ["N", 0.6665, 0.6662, 0.0141], ["N", 0.8354, 0.997, 0.0151], ["N", 0.6637, 0.1717, 0.0151], ["N", 0.8355, 0.4994, 0.0142], ["N", 0.0019, 0.8302, 0.0137], ["N", 0.9984, 0.3274, 0.0107], ["Ga", 0.1673, 0.666, 0.0536], ["Ga", 0.3348, 0.0004, 0.055], ["Ga", 0.1663, 0.1669, 0.0552], ["Ga", 0.3326, 0.4994, 0.0547], ["Ga", 0.4995, 0.8341, 0.054], ["Ga", 0.5017, 0.3351, 0.0545], ["Ga", 0.6647, 0.6667, 0.0554], ["Ga", 0.8332, 0.9996, 0.0553], ["Ga", 0.6653, 0.1666, 0.055], ["Ga", 0.8336, 0.4977, 0.0553], ["Ga", 0.0017, 0.8345, 0.0557], ["Ga", 0.0001, 0.3321, 0.0534], ["N", 0.0, 0.5, 0.0682], ["N", 0.1667, 0.8333, 0.0682], ["N", 0.0, 0.0, 0.0682], ["N", 0.1667, 0.3333, 0.0682], ["N", 0.3333, 0.6667, 0.0682], ["N", 0.3333, 0.1667, 0.0682], ["N", 0.5, 0.5, 0.0682], ["N", 0.6667, 0.8333, 0.0682], ["N", 0.5, 0.0, 0.0682], ["N", 0.6667, 0.3333, 0.0682], ["N", 0.8333, 0.6667, 0.0682], ["N", 0.8333, 0.1667, 0.0682], ["Ga", 0.0, 0.5, 0.1094], ["Ga", 0.1667, 0.8333, 0.1094], ["Ga", 0.0, 0.0, 0.1094], ["Ga", 0.1667, 0.3333, 0.1094], ["Ga", 0.3333, 0.6667, 0.1094], ["Ga", 0.3333, 0.1667, 0.1094], ["Ga", 0.5, 0.5, 0.1094], ["Ga", 0.6667, 0.8333, 0.1094], ["Ga", 0.5, 0.0, 0.1094], ["Ga", 0.6667, 0.3333, 0.1094], ["Ga", 0.8333, 0.6667, 0.1094], ["Ga", 0.8333, 0.1667, 0.1094], ["N", 0.1667, 0.6667, 0.1228], ["N", 0.3333, 1.0, 0.1228], ["N", 0.1667, 0.1667, 0.1228], ["N", 0.3333, 0.5, 0.1228], ["N", 0.5, 0.8333, 0.1228], ["N", 0.5, 0.3333, 0.1228], ["N", 0.6667, 0.6667, 0.1228], ["N", 0.8333, 1.0, 0.1228], ["N", 0.6667, 0.1667, 0.1228], ["N", 0.8333, 0.5, 0.1228], ["N", 0.0, 0.8333, 0.1228], ["N", 1.0, 0.3333, 0.1228], ["Ga", 0.1667, 0.6667, 0.164], ["Ga", 0.3333, 1.0, 0.164], ["Ga", 0.1667, 0.1667, 0.164], ["Ga", 0.3333, 0.5, 0.164], ["Ga", 0.5, 0.8333, 0.164], ["Ga", 0.5, 0.3333, 0.164], ["Ga", 0.6667, 0.6667, 0.164], ["Ga", 0.8333, 1.0, 0.164], ["Ga", 0.6667, 0.1667, 0.164], ["Ga", 0.8333, 0.5, 0.164], ["Ga", 0.0, 0.8333, 0.164], ["Ga", 1.0, 0.3333, 0.164], ["N", 0.0, 0.5, 0.1775], ["N", 0.1667, 0.8333, 0.1775], ["N", 0.0, 0.0, 0.1775], ["N", 0.1667, 0.3333, 0.1775], ["N", 0.3333, 0.6667, 0.1775], ["N", 0.3333, 0.1667, 0.1775], ["N", 0.5, 0.5, 0.1775], ["N", 0.6667, 0.8333, 0.1775], ["N", 0.5, 0.0, 0.1775], ["N", 0.6667, 0.3333, 0.1775], ["N", 0.8333, 0.6667, 0.1775], ["N", 0.8333, 0.1667, 0.1775], ["Ga", 0.0, 0.5, 0.2187], ["Ga", 0.1667, 0.8333, 0.2187], ["Ga", 0.0, 0.0, 0.2187], ["Ga", 0.1667, 0.3333, 0.2187], ["Ga", 0.3333, 0.6667, 0.2187], ["Ga", 0.3333, 0.1667, 0.2187], ["Ga", 0.5, 0.5, 0.2187], ["Ga", 0.6667, 0.8333, 0.2187], ["Ga", 0.5, 0.0, 0.2187], ["Ga", 0.6667, 0.3333, 0.2187], ["Ga", 0.8333, 0.6667, 0.2187], ["Ga", 0.8333, 0.1667, 0.2187], ["N", 0.1667, 0.6667, 0.2322], ["N", 0.3333, 1.0, 0.2322], ["N", 0.1667, 0.1667, 0.2322], ["N", 0.3333, 0.5, 0.2322], ["N", 0.5, 0.8333, 0.2322], ["N", 0.5, 0.3333, 0.2322], ["N", 0.6667, 0.6667, 0.2322], ["N", 0.8333, 1.0, 0.2322], ["N", 0.6667, 0.1667, 0.2322], ["N", 0.8333, 0.5, 0.2322], ["N", 0.0, 0.8333, 0.2322], ["N", 1.0, 0.3333, 0.2322], ["H", 0.3333, 1.0, 0.2537], ["H", 0.1667, 0.1667, 0.2537], ["H", 0.3333, 0.5, 0.2537], ["H", 0.5, 0.8333, 0.2537], ["H", 0.6667, 0.6667, 0.2537], ["H", 0.6667, 0.1667, 0.2537], ["H", 0.8333, 0.5, 0.2537], ["H", 0.0, 0.8333, 0.2537], ["H", 1.0, 0.3333, 0.2537], ["O", 0.9823, 0.9721, 0.9634], ["Si", 0.2104, 0.1962, 0.8564], ["Si", 0.5783, 0.0165, 0.6547], ["O", 0.6699, 0.6131, 0.9099], ["O", 0.5694, 0.9995, 0.6221], ["O", 0.3378, 0.178, 0.9628], ["O", 0.0706, 0.995, 0.9169], ["O", 0.2058, 0.7455, 0.8122], ["O", 0.9831, 0.657, 0.834], ["O", 0.5812, 0.8437, 0.7563], ["O", 0.9693, 0.4915, 0.9603], ["O", 0.8015, 0.2907, 0.6187], ["Si", 0.1836, 0.5376, 0.6414], ["O", 0.0431, 0.5556, 0.6338], ["Si", 0.7406, 0.8742, 0.6832], ["O", 0.3853, 0.0871, 0.9157], ["O", 0.809, 0.7612, 0.8336], ["Si", 0.2048, 0.4164, 0.7846], ["O", 0.4271, 0.8137, 0.7937], ["Si", 0.248, 0.4921, 0.8479], ["B", 0.235, 0.1642, 0.6734], ["O", 0.3826, 0.1335, 0.6274], ["O", 0.7385, 0.1302, 0.88], ["Si", 0.1226, 0.8793, 0.7662], ["O", 0.6444, 0.8252, 0.8031], ["Si", 0.8019, 0.1296, 0.9105], ["O", 0.2106, 0.3053, 0.9621], ["B", 0.486, 0.745, 0.8672], ["Si", 0.29, 0.9961, 0.6457], ["Si", 0.8047, 0.167, 0.7553], ["O", 0.6437, 0.4345, 0.7579], ["Si", 0.7914, 0.8855, 0.8203], ["Si", 0.4098, 0.2308, 0.9006], ["O", 0.7852, 0.9792, 0.8456], ["O", 0.7819, 0.155, 0.7892], ["B", 0.322, 0.4387, 0.7357], ["O", 0.6571, 0.1756, 0.6656], ["O", 0.1562, 0.3938, 0.6277], ["O", 0.3316, 0.4404, 0.7644], ["O", 0.9284, 0.9856, 0.8017], ["O", 0.3322, 0.5507, 0.7223], ["Si", 0.3783, 0.8869, 0.6988], ["O", 0.9753, 0.0809, 0.6268], ["O", 0.2187, 0.8204, 0.7045], ["O", 0.1472, 0.035, 0.7724], ["O", 0.2491, 0.3579, 0.8607], ["O", 0.8822, 0.4698, 0.7744], ["O", 0.9414, 0.306, 0.7438], ["B", 0.3031, 0.8118, 0.7909], ["O", 0.0324, 0.5737, 0.728], ["O", 0.4193, 0.7701, 0.6955], ["O", 0.2699, 0.8746, 0.7691], ["B", 0.0252, 0.0706, 0.9009], ["O", 0.7608, 0.5411, 0.8648], ["O", 0.59, 0.7567, 0.6253], ["Si", 0.0892, 0.1015, 0.796], ["B", 0.0731, 0.7273, 0.8126], ["O", 0.6906, 0.3439, 0.9615], ["O", 0.1935, 0.8556, 0.6292], ["Si", 0.7083, 0.5015, 0.8969], ["O", 0.8989, 0.9992, 0.6797], ["O", 0.3533, 0.6405, 0.8609], ["O", 0.8576, 0.352, 0.8317], ["Si", 0.6687, 0.0207, 0.8542], ["O", 0.834, 0.2685, 0.9274], ["B", 0.573, 0.6515, 0.9035], ["O", 0.8344, 0.434, 0.6656], ["B", 0.6943, 0.1795, 0.8065], ["O", 0.0921, 0.4704, 0.8554], ["O", 0.3718, 0.2508, 0.6813], ["O", 0.8709, 0.6517, 0.6306], ["O", 0.1956, 0.5423, 0.6756], ["O", 0.4969, 0.5266, 0.9621], ["O", 0.6696, 0.8325, 0.9624], ["O", 0.409, 0.9644, 0.6663], ["B", 0.5614, 0.3573, 0.7365], ["O", 0.9454, 0.1215, 0.9109], ["O", 0.0264, 0.7796, 0.7918], ["O", 0.0385, 0.8115, 0.7368], ["B", 0.4444, 0.6031, 0.9494], ["Si", 0.8094, 0.2875, 0.6533], ["B", 0.5471, 0.1312, 0.7325], ["Si", 0.3361, 0.0359, 0.9472], ["O", 0.144, 0.2112, 0.6709], ["O", 0.645, 0.9375, 0.6708], ["O", 0.3247, 0.2866, 0.9205], ["O", 0.5807, 0.7104, 0.8776], ["O", 0.7023, 0.0581, 0.9717], ["O", 0.1983, 0.0275, 0.668], ["Si", 0.9843, 0.1321, 0.6588], ["Si", 0.9323, 0.5914, 0.6532], ["O", 0.4465, 0.5748, 0.6699], ["O", 0.6791, 0.1808, 0.7414], ["O", 0.6309, 0.0935, 0.8289], ["O", 0.8263, 0.4991, 0.9166], ["O", 0.7302, 0.5247, 0.809], ["Si", 0.7243, 0.4193, 0.785], ["Si", 0.829, 0.3999, 0.9417], ["O", 0.571, 0.3459, 0.8981], ["O", 0.5229, 0.8804, 0.8624], ["O", 0.07, 0.0953, 0.8737], ["O", 0.4255, 0.9825, 0.963], ["B", 0.4028, 0.3323, 0.7042], ["B", 0.0645, 0.9598, 0.9446], ["Si", 0.5781, 0.6405, 0.6473], ["O", 0.4785, 0.0033, 0.7202], ["O", 0.5589, 0.5072, 0.6296], ["B", 0.688, 0.9551, 0.9526], ["O", 0.2972, 0.3231, 0.7208], ["O", 0.1322, 0.5023, 0.7726], ["O", 0.4873, 0.2115, 0.7359], ["B", 0.2907, 0.2671, 0.9484], ["O", 0.47, 0.6352, 0.9211], ["O", 0.696, 0.8311, 0.7158], ["B", 0.5524, 0.8304, 0.7843], ["Si", 0.0587, 0.7162, 0.7127], ["O", 0.5376, 0.4192, 0.714], ["O", 0.6416, 0.2611, 0.7967], ["O", 0.3151, 0.6711, 0.6282], ["B", 0.972, 0.4146, 0.8431], ["O", 0.7123, 0.7314, 0.6682], ["O", 0.9818, 0.6833, 0.6823], ["O", 0.0991, 0.248, 0.7866], ["O", 0.9195, 0.237, 0.6619], ["O", 0.3415, 0.1899, 0.8698], ["B", 0.6963, 0.9011, 0.7391], ["Si", 0.3489, 0.6049, 0.6902], ["Si", 0.8187, 0.6204, 0.8353], ["O", 0.8087, 0.0313, 0.7442], ["O", 0.6882, 0.9826, 0.9248], ["Si", 0.9956, 0.4652, 0.7538], ["O", 0.268, 0.4863, 0.8146], ["O", 0.36, 0.6449, 0.9619], ["O", 0.1859, 0.1416, 0.8243], ["O", 0.1665, 0.9206, 0.9535]]}, "structure_after_r2scan": {"lattice_angstrom": [[9.567, 5.524, 0.0], [-9.567, 5.524, 0.0], [0.0, 0.0, 47.499]], "sites_fractional": [["Ga", 0.0009, 0.501, 0.5905], ["Ga", 0.1685, 0.8346, 0.5906], ["Ga", 0.9965, 0.0106, 0.5926], ["Ga", 0.1697, 0.3411, 0.5918], ["Ga", 0.3382, 0.6699, 0.5902], ["Ga", 0.3405, 0.1641, 0.5909], ["Ga", 0.5093, 0.5017, 0.5921], ["Ga", 0.6581, 0.8262, 0.5905], ["Ga", 0.5008, 0.9966, 0.5869], ["Ga", 0.6764, 0.3281, 0.589], ["Ga", 0.8374, 0.667, 0.5925], ["Ga", 0.8282, 0.1731, 0.5896], ["N", 0.1653, 0.6667, 0.5769], ["N", 0.3336, 0.9972, 0.5758], ["N", 0.1725, 0.172, 0.5795], ["N", 0.3412, 0.5018, 0.5778], ["N", 0.498, 0.8299, 0.5748], ["N", 0.5073, 0.3326, 0.5786], ["N", 0.6745, 0.667, 0.5771], ["N", 0.8255, 0.0005, 0.5782], ["N", 0.6631, 0.1631, 0.5737], ["N", 0.8363, 0.5012, 0.5774], ["N", 0.0007, 0.841, 0.5794], ["N", 0.0005, 0.3344, 0.5769], ["Ga", 0.1668, 0.667, 0.5362], ["Ga", 0.3331, 0.9994, 0.5355], ["Ga", 0.1675, 0.1677, 0.5372], ["Ga", 0.3348, 0.5004, 0.5367], ["Ga", 0.4996, 0.8322, 0.535], ["Ga", 0.501, 0.3336, 0.5367], ["Ga", 0.6679, 0.6665, 0.5365], ["Ga", 0.8315, 0.9996, 0.5367], ["Ga", 0.6663, 0.1663, 0.5342], ["Ga", 0.8341, 0.5009, 0.5361], ["Ga", 0.9996, 0.8345, 0.5373], ["Ga", 0.0004, 0.3338, 0.536], ["N", 0.0, 0.5, 0.5225], ["N", 0.1667, 0.8333, 0.5225], ["N", 0.0, 0.0, 0.5225], ["N", 0.1667, 0.3333, 0.5225], ["N", 0.3333, 0.6667, 0.5225], ["N", 0.3333, 0.1667, 0.5225], ["N", 0.5, 0.5, 0.5225], ["N", 0.6667, 0.8333, 0.5225], ["N", 0.5, 0.0, 0.5225], ["N", 0.6667, 0.3333, 0.5225], ["N", 0.8333, 0.6667, 0.5225], ["N", 0.8333, 0.1667, 0.5225], ["Ga", 0.0, 0.5, 0.4813], ["Ga", 0.1667, 0.8333, 0.4813], ["Ga", 0.0, 0.0, 0.4813], ["Ga", 0.1667, 0.3333, 0.4813], ["Ga", 0.3333, 0.6667, 0.4813], ["Ga", 0.3333, 0.1667, 0.4813], ["Ga", 0.5, 0.5, 0.4813], ["Ga", 0.6667, 0.8333, 0.4813], ["Ga", 0.5, 0.0, 0.4813], ["Ga", 0.6667, 0.3333, 0.4813], ["Ga", 0.8333, 0.6667, 0.4813], ["Ga", 0.8333, 0.1667, 0.4813], ["N", 0.1667, 0.6667, 0.4679], ["N", 0.3333, 1.0, 0.4679], ["N", 0.1667, 0.1667, 0.4679], ["N", 0.3333, 0.5, 0.4679], ["N", 0.5, 0.8333, 0.4679], ["N", 0.5, 0.3333, 0.4679], ["N", 0.6667, 0.6667, 0.4679], ["N", 0.8333, 1.0, 0.4679], ["N", 0.6667, 0.1667, 0.4679], ["N", 0.8333, 0.5, 0.4679], ["N", 0.0, 0.8333, 0.4679], ["N", 1.0, 0.3333, 0.4679], ["Ga", 0.1667, 0.6667, 0.4267], ["Ga", 0.3333, 1.0, 0.4267], ["Ga", 0.1667, 0.1667, 0.4267], ["Ga", 0.3333, 0.5, 0.4267], ["Ga", 0.5, 0.8333, 0.4267], ["Ga", 0.5, 0.3333, 0.4267], ["Ga", 0.6667, 0.6667, 0.4267], ["Ga", 0.8333, 1.0, 0.4267], ["Ga", 0.6667, 0.1667, 0.4267], ["Ga", 0.8333, 0.5, 0.4267], ["Ga", 0.0, 0.8333, 0.4267], ["Ga", 1.0, 0.3333, 0.4267], ["N", 0.0, 0.5, 0.4132], ["N", 0.1667, 0.8333, 0.4132], ["N", 0.0, 0.0, 0.4132], ["N", 0.1667, 0.3333, 0.4132], ["N", 0.3333, 0.6667, 0.4132], ["N", 0.3333, 0.1667, 0.4132], ["N", 0.5, 0.5, 0.4132], ["N", 0.6667, 0.8333, 0.4132], ["N", 0.5, 0.0, 0.4132], ["N", 0.6667, 0.3333, 0.4132], ["N", 0.8333, 0.6667, 0.4132], ["N", 0.8333, 0.1667, 0.4132], ["Ga", 0.0, 0.5, 0.372], ["Ga", 0.1667, 0.8333, 0.372], ["Ga", 0.0, 0.0, 0.372], ["Ga", 0.1667, 0.3333, 0.372], ["Ga", 0.3333, 0.6667, 0.372], ["Ga", 0.3333, 0.1667, 0.372], ["Ga", 0.5, 0.5, 0.372], ["Ga", 0.6667, 0.8333, 0.372], ["Ga", 0.5, 0.0, 0.372], ["Ga", 0.6667, 0.3333, 0.372], ["Ga", 0.8333, 0.6667, 0.372], ["Ga", 0.8333, 0.1667, 0.372], ["N", 0.1667, 0.6667, 0.3585], ["N", 0.3333, 1.0, 0.3585], ["N", 0.1667, 0.1667, 0.3585], ["N", 0.3333, 0.5, 0.3585], ["N", 0.5, 0.8333, 0.3585], ["N", 0.5, 0.3333, 0.3585], ["N", 0.6667, 0.6667, 0.3585], ["N", 0.8333, 1.0, 0.3585], ["N", 0.6667, 0.1667, 0.3585], ["N", 0.8333, 0.5, 0.3585], ["N", 0.0, 0.8333, 0.3585], ["N", 1.0, 0.3333, 0.3585], ["H", 0.3333, 1.0, 0.337], ["H", 0.1667, 0.1667, 0.337], ["H", 0.3333, 0.5, 0.337], ["H", 0.5, 0.8333, 0.337], ["H", 0.6667, 0.6667, 0.337], ["H", 0.6667, 0.1667, 0.337], ["H", 0.8333, 0.5, 0.337], ["H", 0.0, 0.8333, 0.337], ["H", 1.0, 0.3333, 0.337], ["Ga", 0.9967, 0.4971, 0.9971], ["Ga", 0.1717, 0.8385, 0.0018], ["Ga", 0.9977, 0.9984, 0.0011], ["Ga", 0.1707, 0.3298, 0.9984], ["Ga", 0.3363, 0.6644, 0.999], ["Ga", 0.3343, 0.1701, 0.0031], ["Ga", 0.4955, 0.5024, 0.9993], ["Ga", 0.6666, 0.8345, 0.0], ["Ga", 0.5101, 0.0044, 0.9972], ["Ga", 0.6667, 0.335, 0.9993], ["Ga", 0.8315, 0.6647, 0.0066], ["Ga", 0.8202, 0.1557, 0.0009], ["N", 0.1658, 0.6663, 0.0109], ["N", 0.3348, 0.0027, 0.0141], ["N", 0.1643, 0.163, 0.0143], ["N", 0.3283, 0.4961, 0.0146], ["N", 0.4989, 0.8346, 0.0132], ["N", 0.5018, 0.3387, 0.0131], ["N", 0.6659, 0.6669, 0.0137], ["N", 0.8344, 0.9974, 0.0149], ["N", 0.663, 0.1718, 0.015], ["N", 0.8344, 0.4999, 0.014], ["N", 0.0016, 0.8312, 0.0136], ["N", 0.9978, 0.3278, 0.0103], ["Ga", 0.1669, 0.6658, 0.0536], ["Ga", 0.3348, 0.0007, 0.0549], ["Ga", 0.1663, 0.167, 0.055], ["Ga", 0.3323, 0.4992, 0.0547], ["Ga", 0.4994, 0.8342, 0.0539], ["Ga", 0.5014, 0.3351, 0.0544], ["Ga", 0.6646, 0.6668, 0.0552], ["Ga", 0.833, 0.9997, 0.0551], ["Ga", 0.6651, 0.1666, 0.0549], ["Ga", 0.8333, 0.4979, 0.0551], ["Ga", 0.0015, 0.8346, 0.0556], ["Ga", 0.0001, 0.3321, 0.0531], ["N", 0.0, 0.5, 0.0682], ["N", 0.1667, 0.8333, 0.0682], ["N", 0.0, 0.0, 0.0682], ["N", 0.1667, 0.3333, 0.0682], ["N", 0.3333, 0.6667, 0.0682], ["N", 0.3333, 0.1667, 0.0682], ["N", 0.5, 0.5, 0.0682], ["N", 0.6667, 0.8333, 0.0682], ["N", 0.5, 0.0, 0.0682], ["N", 0.6667, 0.3333, 0.0682], ["N", 0.8333, 0.6667, 0.0682], ["N", 0.8333, 0.1667, 0.0682], ["Ga", 0.0, 0.5, 0.1094], ["Ga", 0.1667, 0.8333, 0.1094], ["Ga", 0.0, 0.0, 0.1094], ["Ga", 0.1667, 0.3333, 0.1094], ["Ga", 0.3333, 0.6667, 0.1094], ["Ga", 0.3333, 0.1667, 0.1094], ["Ga", 0.5, 0.5, 0.1094], ["Ga", 0.6667, 0.8333, 0.1094], ["Ga", 0.5, 0.0, 0.1094], ["Ga", 0.6667, 0.3333, 0.1094], ["Ga", 0.8333, 0.6667, 0.1094], ["Ga", 0.8333, 0.1667, 0.1094], ["N", 0.1667, 0.6667, 0.1228], ["N", 0.3333, 1.0, 0.1228], ["N", 0.1667, 0.1667, 0.1228], ["N", 0.3333, 0.5, 0.1228], ["N", 0.5, 0.8333, 0.1228], ["N", 0.5, 0.3333, 0.1228], ["N", 0.6667, 0.6667, 0.1228], ["N", 0.8333, 1.0, 0.1228], ["N", 0.6667, 0.1667, 0.1228], ["N", 0.8333, 0.5, 0.1228], ["N", 0.0, 0.8333, 0.1228], ["N", 1.0, 0.3333, 0.1228], ["Ga", 0.1667, 0.6667, 0.164], ["Ga", 0.3333, 1.0, 0.164], ["Ga", 0.1667, 0.1667, 0.164], ["Ga", 0.3333, 0.5, 0.164], ["Ga", 0.5, 0.8333, 0.164], ["Ga", 0.5, 0.3333, 0.164], ["Ga", 0.6667, 0.6667, 0.164], ["Ga", 0.8333, 1.0, 0.164], ["Ga", 0.6667, 0.1667, 0.164], ["Ga", 0.8333, 0.5, 0.164], ["Ga", 0.0, 0.8333, 0.164], ["Ga", 1.0, 0.3333, 0.164], ["N", 0.0, 0.5, 0.1775], ["N", 0.1667, 0.8333, 0.1775], ["N", 0.0, 0.0, 0.1775], ["N", 0.1667, 0.3333, 0.1775], ["N", 0.3333, 0.6667, 0.1775], ["N", 0.3333, 0.1667, 0.1775], ["N", 0.5, 0.5, 0.1775], ["N", 0.6667, 0.8333, 0.1775], ["N", 0.5, 0.0, 0.1775], ["N", 0.6667, 0.3333, 0.1775], ["N", 0.8333, 0.6667, 0.1775], ["N", 0.8333, 0.1667, 0.1775], ["Ga", 0.0, 0.5, 0.2187], ["Ga", 0.1667, 0.8333, 0.2187], ["Ga", 0.0, 0.0, 0.2187], ["Ga", 0.1667, 0.3333, 0.2187], ["Ga", 0.3333, 0.6667, 0.2187], ["Ga", 0.3333, 0.1667, 0.2187], ["Ga", 0.5, 0.5, 0.2187], ["Ga", 0.6667, 0.8333, 0.2187], ["Ga", 0.5, 0.0, 0.2187], ["Ga", 0.6667, 0.3333, 0.2187], ["Ga", 0.8333, 0.6667, 0.2187], ["Ga", 0.8333, 0.1667, 0.2187], ["N", 0.1667, 0.6667, 0.2322], ["N", 0.3333, 1.0, 0.2322], ["N", 0.1667, 0.1667, 0.2322], ["N", 0.3333, 0.5, 0.2322], ["N", 0.5, 0.8333, 0.2322], ["N", 0.5, 0.3333, 0.2322], ["N", 0.6667, 0.6667, 0.2322], ["N", 0.8333, 1.0, 0.2322], ["N", 0.6667, 0.1667, 0.2322], ["N", 0.8333, 0.5, 0.2322], ["N", 0.0, 0.8333, 0.2322], ["N", 1.0, 0.3333, 0.2322], ["H", 0.3333, 1.0, 0.2537], ["H", 0.1667, 0.1667, 0.2537], ["H", 0.3333, 0.5, 0.2537], ["H", 0.5, 0.8333, 0.2537], ["H", 0.6667, 0.6667, 0.2537], ["H", 0.6667, 0.1667, 0.2537], ["H", 0.8333, 0.5, 0.2537], ["H", 0.0, 0.8333, 0.2537], ["H", 1.0, 0.3333, 0.2537], ["O", 0.9788, 0.9737, 0.9632], ["Si", 0.1978, 0.1908, 0.8558], ["Si", 0.5691, 0.0123, 0.6553], ["O", 0.653, 0.602, 0.9109], ["O", 0.5596, 0.9986, 0.6227], ["O", 0.3399, 0.1815, 0.9623], ["O", 0.0693, 0.0016, 0.9167], ["O", 0.197, 0.7528, 0.8119], ["O", 0.9775, 0.669, 0.8347], ["O", 0.5715, 0.846, 0.7556], ["O", 0.962, 0.4913, 0.9599], ["O", 0.795, 0.2867, 0.619], ["Si", 0.1785, 0.5388, 0.6412], ["O", 0.0371, 0.555, 0.6333], ["Si", 0.7317, 0.8695, 0.6834], ["O", 0.3826, 0.0865, 0.9151], ["O", 0.7973, 0.7661, 0.833], ["Si", 0.1951, 0.4167, 0.7846], ["O", 0.4164, 0.8198, 0.7923], ["Si", 0.245, 0.4918, 0.8478], ["B", 0.2289, 0.1622, 0.6738], ["O", 0.3751, 0.1325, 0.6276], ["O", 0.732, 0.1312, 0.8796], ["Si", 0.109, 0.8807, 0.7655], ["O", 0.6308, 0.8256, 0.8025], ["Si", 0.7932, 0.1286, 0.9102], ["O", 0.2097, 0.3056, 0.9615], ["B", 0.4857, 0.7476, 0.8673], ["Si", 0.2839, 0.995, 0.646], ["Si", 0.7916, 0.1698, 0.7539], ["O", 0.6355, 0.4429, 0.7587], ["Si", 0.7799, 0.8886, 0.8188], ["Si", 0.4024, 0.2269, 0.8993], ["O", 0.7792, 0.9881, 0.8435], ["O", 0.7628, 0.1507, 0.7876], ["B", 0.3092, 0.4331, 0.7356], ["O", 0.6515, 0.1714, 0.6662], ["O", 0.1527, 0.3954, 0.6276], ["O", 0.3199, 0.4365, 0.7642], ["O", 0.9134, 0.9844, 0.7991], ["O", 0.3166, 0.5436, 0.722], ["Si", 0.3665, 0.8892, 0.6998], ["O", 0.9732, 0.0772, 0.6269], ["O", 0.2062, 0.8248, 0.7041], ["O", 0.1346, 0.0372, 0.771], ["O", 0.2437, 0.3546, 0.8596], ["O", 0.8747, 0.4753, 0.7739], ["O", 0.9313, 0.3086, 0.7435], ["B", 0.2918, 0.8167, 0.7901], ["O", 0.027, 0.5759, 0.7278], ["O", 0.406, 0.7709, 0.6978], ["O", 0.2562, 0.8758, 0.768], ["B", 0.0174, 0.0721, 0.9009], ["O", 0.7545, 0.5504, 0.8652], ["O", 0.5862, 0.7574, 0.625], ["Si", 0.0755, 0.1008, 0.7951], ["B", 0.0649, 0.7357, 0.8127], ["O", 0.6839, 0.3424, 0.9613], ["O", 0.1884, 0.8554, 0.6291], ["Si", 0.6977, 0.4982, 0.8965], ["O", 0.89, 0.994, 0.6795], ["O", 0.3569, 0.6384, 0.8603], ["O", 0.861, 0.3608, 0.8311], ["Si", 0.6613, 0.0247, 0.8534], ["O", 0.8272, 0.2678, 0.9271], ["B", 0.5637, 0.6494, 0.9042], ["O", 0.8304, 0.4298, 0.6657], ["B", 0.6804, 0.1793, 0.8054], ["O", 0.092, 0.4748, 0.8562], ["O", 0.3659, 0.2493, 0.6816], ["O", 0.8597, 0.6434, 0.6303], ["O", 0.1876, 0.5466, 0.6754], ["O", 0.4887, 0.5248, 0.9619], ["O", 0.6635, 0.8321, 0.9618], ["O", 0.4008, 0.9629, 0.6668], ["B", 0.5513, 0.3622, 0.738], ["O", 0.9357, 0.1193, 0.9115], ["O", 0.0156, 0.7839, 0.7916], ["O", 0.0231, 0.8093, 0.7364], ["B", 0.434, 0.5998, 0.9493], ["Si", 0.803, 0.2824, 0.6535], ["B", 0.5349, 0.1373, 0.7331], ["Si", 0.3346, 0.0378, 0.9467], ["O", 0.137, 0.2081, 0.6713], ["O", 0.6326, 0.9297, 0.6712], ["O", 0.3236, 0.2872, 0.9198], ["O", 0.5818, 0.7192, 0.8793], ["O", 0.7006, 0.0593, 0.9712], ["O", 0.1915, 0.0254, 0.6682], ["Si", 0.9782, 0.1272, 0.6589], ["Si", 0.9242, 0.5869, 0.6531], ["O", 0.4386, 0.582, 0.6703], ["O", 0.6708, 0.1891, 0.7393], ["O", 0.6218, 0.0996, 0.8288], ["O", 0.815, 0.4936, 0.916], ["O", 0.7257, 0.5298, 0.8097], ["Si", 0.7185, 0.4266, 0.7853], ["Si", 0.8216, 0.3983, 0.9414], ["O", 0.563, 0.341, 0.895], ["O", 0.5182, 0.8809, 0.8613], ["O", 0.0572, 0.0962, 0.8734], ["O", 0.4227, 0.9835, 0.9627], ["B", 0.3946, 0.3297, 0.7046], ["B", 0.0634, 0.9657, 0.9443], ["Si", 0.5688, 0.6402, 0.6475], ["O", 0.4638, 0.0098, 0.7206], ["O", 0.5445, 0.5046, 0.63], ["B", 0.6818, 0.9551, 0.9521], ["O", 0.2873, 0.3184, 0.7208], ["O", 0.1242, 0.5036, 0.7723], ["O", 0.4751, 0.216, 0.7384], ["B", 0.2916, 0.2696, 0.9477], ["O", 0.4569, 0.6311, 0.921], ["O", 0.6884, 0.8267, 0.716], ["B", 0.5407, 0.833, 0.7835], ["Si", 0.0474, 0.7163, 0.7125], ["O", 0.5285, 0.4195, 0.7145], ["O", 0.6353, 0.2676, 0.7965], ["O", 0.3102, 0.6721, 0.6279], ["B", 0.9726, 0.4194, 0.8436], ["O", 0.7045, 0.7278, 0.6681], ["O", 0.9721, 0.6803, 0.6819], ["O", 0.0868, 0.249, 0.7866], ["O", 0.913, 0.2315, 0.6615], ["O", 0.3259, 0.1793, 0.8692], ["B", 0.686, 0.9016, 0.7384], ["Si", 0.3386, 0.6071, 0.6908], ["Si", 0.8125, 0.629, 0.8356], ["O", 0.7951, 0.0352, 0.742], ["O", 0.6781, 0.9817, 0.9243], ["Si", 0.9876, 0.4677, 0.7537], ["O", 0.2602, 0.4876, 0.8144], ["O", 0.3498, 0.6415, 0.962], ["O", 0.168, 0.1338, 0.8238], ["O", 0.1651, 0.9262, 0.9531]]}, "definitions": "The barrier for holes is the channel's valence edge less the insulator's, and that for electrons is the insulator's conduction edge less the channel's. By our own rule, the glass's valence edge passes over one filled level for every 20 anions, which in oxides usually puts it 0.2 to 0.7 eV under the highest, and with nitrogen can put it further. Its conduction edge passes over up to as many empty levels that are spread over fewer than ten atoms.", "run_times": ["r²SCAN and HSE06 on the channel's crystal (4 atoms): 11 s on 16 vCPUs (Intel Xeon).", "melt, quench and vibrations of the glass with PET-MAD, 6 runs (126 atoms): 2,717 to 3,313 s each on 4 vCPUs (AMD EPYC).", "r²SCAN relaxation of the glass in the DFT code, 6 runs (126 atoms): 132 to 753 s each on 16 vCPUs (AMD EPYC, Intel Xeon).", "levels of the glass in the DFT code, once with HSE06 and twice with dielectric-dependent PBE0, 6 runs (126 atoms): 256 to 640 s each on 16 vCPUs (AMD EPYC, Intel Xeon).", "melt and quench of the insulator on the channel with PET-MAD, 10 runs (303 atoms): 799 to 2,002 s each on 16 vCPUs (AMD EPYC, Intel Xeon).", "r²SCAN relaxation of the stack in the DFT code, 10 runs (393 atoms): 283 to 807 s each on 16 vCPUs (AMD EPYC)."]}